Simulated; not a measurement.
{"formula": "LiSc3I8", "space_group": "R-3m", "property": "magnetic ground state among collinear orders", "method": {"name": "r²SCAN+rVV10", "program": "dft", "known_error": "On oxides and halides that come out as metals without a U in our tests, it told rightly whether a magnet has a net moment or is an antiferromagnet in 25 of 44, and gave moments to 32 of 38 that have no magnetic order. Its competing phases and elements may have used any of our builds. Put on one zero, their energies agreed within 0.13 meV per atom in nine of ten, but about one magnetic run in fifty ended in another state."}, "notes": ["The moments are spins alone, and a site's is that within a sphere whose radius is about 0.4 of its atom's shortest bond.", "The values with spin–orbit coupling rest on a further run, with no atom moved and the spins started along c. All the others leave it out.", "The polarisation is averaged over about 0.1 eV.", "Without a U, r²SCAN+rVV10 can turn an insulating oxide or halide with moments into a metal.", "r²SCAN+rVV10 can give a metal moments that are too large, or that the real one lacks, and can choose the wrong order."], "caution": "Some of these results are doubtful; see the notes after them.", "values": {"magnetic_order": "ferromagnetic", "kind_of_order_is_decided_in_this_method": false, "net_moment_μB_per_formula_unit": 2.0, "magnetisation_T": 0.057, "site_moments_μB": {"Sc": 0.46}, "spin_polarisation_at_fermi_level_percent": 99, "whole_band_gap_of_the_insulating_spin_eV": 2.83, "with_spin_orbit": {"sizes_of_spin_moments_μB": {"Sc": 0.46}, "net_spin_moment_μB_per_formula_unit": 2.0}, "without_it_on_the_same_k_points": {"sizes_of_spin_moments_μB": {"Sc": 0.46}, "net_spin_moment_μB_per_formula_unit": 2.0}, "list_of_orders": [{"order": "parallel spins", "energy_meV_per_magnetic_atom": 0}, {"order": "spins opposed in none of the Sc–Sc pairs at 4.11 Å and all at 7.37 Å", "energy_meV_per_magnetic_atom": 1.5}, {"order": "spins opposed in 1/3 of the Sc–Sc pairs at 4.11 Å and 1/6 at 7.37 Å", "energy_meV_per_magnetic_atom": 26}, {"order": "spins opposed in 1/3 of the Sc–Sc pairs at 4.11 Å and 1/3 at 7.37 Å", "energy_meV_per_magnetic_atom": 28}, {"order": "spins opposed in all of the Sc–Sc pairs at 4.11 Å and none at 7.37 Å (0.4 μB on only 2/3 of the Sc)", "energy_meV_per_magnetic_atom": 37}]}, "structure": {"cell": {"a": 8.223, "c": 20.936}, "sites": [["Li", "3a", 0, 0, 0], ["Sc", "9e", 0.5, 0, 0], ["I", "6c", 0, 0, 0.249], ["I", "18h", 0.1661, 0.8339, 0.5848]], "relaxed_in": "r²SCAN+rVV10", "starting_structure": "a calculated one from the Alexandria database"}, "ground_state": {"method": "r²SCAN+rVV10", "program": "dft", "energy_above_hull_meV_per_atom": 1}, "notes_on_the_results": {"notes": ["By their coarse meshes of k-points, the list's energies can be several meV off.", "The crystal's relaxation began in space group C2/m with 12 atoms in the primitive cell, and ended within 0.03 Å of the higher symmetry of space group R-3m.", "The magnetic order is undecided, since the lowest states are too close to rank with confidence. One of them has opposed spins and no net moment, and the values are for another.", "This is the lowest state found from 13 collinear starts. The list's distances and energies, per Sc, are from rougher runs with fewer k-points, on the structure relaxed from parallel spins. With the two compared states relaxed and with the full k-points, the best other state lies 2.4 meV per Sc higher. The list leaves out the state without moments, which lies at +52.", "It is a half-metal, with its gap in the minority spin."]}}